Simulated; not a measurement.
{"formula": "Ru2Zn3Sn2", "space_group": "Pnma", "property": "Bader charges", "method": {"name": "r²SCAN, with Bader's analysis of the density", "program": "our DFT code", "known_error": "In our tests on over 100 crystals, our DFT code's and VASP's mean charges of an element differed by 0.01 e in the median, and by about 0.3 e at most, in perchlorates, where our DFT code's match a calculation with all the electrons."}, "notes": ["Sites are numbered by element in the order of the structure's list, and are given only where an element's atoms differ by 0.05 e or more.", "A Bader charge is not an oxidation state: in a salt it's usually smaller, and in an alloy it also counts how the atoms share the space.", "Our own script averages the atoms' charges, and gives any maximum of the density on a bond between two like atoms of a non-metal or metalloid to those atoms.", "Electrons between the atoms, as in an electride, count as an atom's unless the density has a maximum there.", "The values leave out spin–orbit coupling."], "structure": {"cell": {"a": 8.217, "b": 4.14, "c": 13.746}, "sites": [["Ru", "4c", 0.0416, 0.25, 0.1446], ["Ru", "4c", 0.1497, 0.25, 0.3693], ["Zn", "4c", 0.1576, 0.25, 0.8681], ["Zn", "4c", 0.4118, 0.25, 0.7576], ["Zn", "4c", 0.4634, 0.25, 0.9604], ["Sn", "4c", 0.3451, 0.25, 0.1963], ["Sn", "4c", 0.3539, 0.25, 0.5226]], "relaxed_in": "r²SCAN", "starting_structure": "a measured one from the Crystallography Open Database"}, "values": {"mean_charges_e": {"Ru": -0.72, "Zn": 0.23, "Sn": 0.37}, "charges_of_unlike_sites_e": {"Ru1": -0.76, "Ru2": -0.69}, "mean_basin_volumes_Å3": {"Ru": 18.2, "Zn": 13.2, "Sn": 20.5}}, "ground_state": {"method": "r²SCAN", "program": "our DFT code", "energy_above_hull_meV_per_atom": 0, "magnetic_order": "none"}, "run_times": {"this_property": ["Our DFT code, r²SCAN single point with Bader charges (28 atoms, 180 k-points): 49 s on 16 vCPUs (AMD EPYC)."]}}